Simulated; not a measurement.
{"formula": "V2CSe", "space_group": "P6_3/mmc", "property": "orbital make-up of the electronic states", "method": {"name": "r²SCAN, with Löwdin's projections of the states", "program": "our DFT code", "known_error": "In our tests on 61 crystals, our DFT code and VASP agreed within 0.05 eV on a centre and 1 point on a share nine times in ten, but another choice of orbitals often changes a share by 10 to 60% of itself, and typically moves a centre by 0.1 eV, or by 0.3 for an early metal's d and 0.7 for a metal's p."}, "notes": ["Our DFT code projects the states on free atoms' orbitals, made orthogonal by Löwdin's method, and our own script averages over energy, so counts and shares are approximate.", "A shell's centre is the mean energy of the middle 80% of its filled states, over all its element's atoms, and its marks are the means around their 10% and 90% points. Its count includes its share of the bonds, so a formally empty shell has one too.", "Energies are from the Fermi level, and states are counted down to −17 eV. A shell may have gaps between its marks, so its centre is a mean and needn't be a level. Weight in a distant band can pull a mark far out, and the centre too.", "Densities of states are of both spins, and are converged to about 5%, except beside narrow peaks and in dips. Those at the Fermi level are averaged over about 0.1 eV, so beside a steep edge they take in its tail.", "The rest of the states lies in shells that aren't named, such as most elements' outer s, or in no orbital, as between the atoms. Most metals' empty p shells aren't projected on, so their neighbours' counts and shares take in part of that weight.", "These states are calculated without spin–orbit coupling, which would split Se 4p."], "caution": "The crystal's structure or ground state is in some doubt; see the notes after the results.", "values": {"filled_shells": {"V 3d": {"electrons_per_atom": 3.9, "centre_eV": -2.9, "lower_mark_eV": -7.0, "upper_mark_eV": -0.4}, "C 2p": {"electrons_per_atom": 3.4, "centre_eV": -4.47, "lower_mark_eV": -6.4, "upper_mark_eV": -3.0}, "Se 4p": {"electrons_per_atom": 4.5, "centre_eV": -4.89, "lower_mark_eV": -7.2, "upper_mark_eV": -2.1}}, "states_at_the_fermi_level_per_eV_per_atom": 0.65, "mean_states_per_eV_per_atom_in_ranges_from_the_fermi_level": {"−1.5 to 0 eV": 0.43, "−0.3 to 0 eV": 0.64, "0 to 0.3 eV": 0.63, "0 to 1.5 eV": 1.01}, "shares_at_the_fermi_level_percent": {"V 3d": 89, "Se 4p": 5, "C 2p": 3, "the rest": 3}, "states_at_the_fermi_level_per_eV_per_atom_of_its_element": {"V 3d": 1.15, "C 2p": 0.071, "Se 4p": 0.14}}, "structure": {"cell": {"a": 3.191, "c": 11.131}, "sites": [["V", "4f", "1/3", "2/3", 0.586], ["C", "2a", 0, 0, 0], ["Se", "2c", "1/3", "2/3", 0.25]], "relaxed_in": "r²SCAN", "starting_structure": "a calculated one from the Alexandria database"}, "ground_state": {"method": "r²SCAN", "program": "our DFT code", "energy_above_hull_meV_per_atom": 186, "magnetic_order": "antiferromagnetic", "kind_of_order_is_decided_in_this_method": false}, "notes_on_the_results": {"notes": ["Within 1.5 eV of the Fermi level the density of states, per eV and atom and averaged over about 0.1 eV, is highest (1.28) at +1.30 eV. Within 1.5 eV of the Fermi level it is lowest (0.25) at −1.10 eV.", "The remaining notes are on the crystal's structure and ground state.", "The magnetic order is undecided, since the lowest states are too close to rank with confidence. DFT often gives a metal weak moments that the real one lacks, so this one's may not be real."]}, "run_times": {"this_property": ["Our DFT code, r²SCAN single point with density of states (8 atoms, 676 k-points, 3,456-point k-mesh for the density of states, spin-polarised): 41 s on 16 vCPUs (AMD EPYC)."]}}